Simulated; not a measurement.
{"formula": "LiNb6Cl19", "space_group": "Pmma", "property": "point defect", "of": {"defect": "Br on Cl's site", "site": ["Cl", "2f", 0.25, 0.5, 0.5806]}, "method": {"name": "r²SCAN+rVV10 supercell at one k-point, searched from several starting structures in PBEsol, corrected for its size, and set against HSE06's band edges", "program": "VASP 6.6.1, with our DFT code for the band edges and the permittivity, and pydefect 0.10.1 for the correction"}, "notes": ["Br₂ and Cl₂ are taken as no richer than at 1000 K and 1 bar, and all else is at 0 K.", "An electron that might trap itself beside it wasn't sought. Only the nearest neighbours are listed, so longer bonds may be left out."], "caution": "The crystal's structure or ground state is in some doubt; see the notes after the results.", "values": {"host_band_gap_eV": 1.68, "stable_charges": [0], "transition_levels": [], "formation_energy_with_fermi_level_at_valence_band_top_eV": {"0": 0.11}, "formation_energy_with_fermi_level_in_mid_gap_eV": 0.11, "growth_for_these_energies": {"favours_the_defect": "most", "chemical_potentials_from_elements_at_0_K_eV": {"Br": -1.08, "Cl": -1.72}, "in_equilibrium_with": ["Br₂ gas at 1000 K and 1 bar", "solid LiCl from the Materials Project", "solid Nb₃Cl₈ from the Materials Project"]}}, "structure": {"cell": {"a": 28.051, "b": 6.772, "c": 6.411}, "sites": [["Li", "2a", 0, 0, 0], ["Nb", "4j", 0.1893, 0.5, 0.2832], ["Nb", "8l", 0.1057, 0.2879, 0.1561], ["Cl", "2f", 0.25, 0.5, 0.5806], ["Cl", "4i", 0.0557, 0, 0.3099], ["Cl", "4i", 0.1534, 0, 0.0119], ["Cl", "4j", 0.0505, 0.5, 0.3373], ["Cl", "4j", 0.1547, 0.5, 0.9345], ["Cl", "4k", 0.25, 0.2619, 0.1356], ["Cl", "8l", 0.0552, 0.2539, 0.8573], ["Cl", "8l", 0.1507, 0.2456, 0.4795]], "relaxed_in": "r²SCAN+rVV10", "starting_structure": "a measured one from the Crystallography Open Database"}, "ground_state": {"method": "r²SCAN+rVV10", "program": "our DFT code", "energy_above_hull_meV_per_atom": 0, "magnetic_order": "none"}, "notes_on_the_results": {"notes": ["Charges from +2 to −2 were calculated, in a supercell of 104 atoms whose images lie 9.3 Å apart. There, at one mean-value k-point, away from Γ, VASP relaxed 16 defect structures with PBEsol, and then, with r²SCAN+rVV10, the best at each charge that the defect held. A relaxation stops, often at its first step in the second functional, once it is predicted to gain under 4 meV more in the first or 8 meV in the second, and that gain is counted. One that runs out of steps may have up to 50 meV left. The size correction (after Kumagai and Oba) uses a static permittivity of 4.1 to 7.5 by axis. Of three sites it is on the one that is lowest at a charge of 0, by 0.01 and 0.06 eV in PBEsol. Its other charges were started only there, and on another site its levels may differ. Of the eight sites that Cl has, only three were calculated.", "Aligned by the mean electrostatic potential, HSE06's valence-band top lies 0.39 eV below r²SCAN+rVV10's, and its conduction-band bottom 0.35 eV above r²SCAN+rVV10's, whose gap is 0.94 eV with the supercell's settings. Unless it is said below, a deep level stays put while those edges move, so its depth changes by that edge's shift.", "The defect is neutral at every Fermi level, with no level in the gap.", "At a charge of 0, it has 2 Nb at 2.70 Å, where Cl had 2 Nb at 2.56 Å.", "The remaining notes are on the crystal's structure and ground state.", "At its size, the gap in r²SCAN+rVV10 is typically 20 to 40% too narrow, by our tests, and can be under half the real one."], "on_the_method": {"known_error": "This sort of defect wasn't checked systematically, but donors' levels deeper than 0.1 eV were 0.4 eV from measured ones on average, and anion vacancies' 0.6 eV; formation energies were 0.5 eV off for Schottky and Frenkel pairs, nearly all in halides, and a like calculation of neutral oxygen vacancies was 0.8 eV off."}}, "run_times": {"this_property": ["Our DFT code, r²SCAN single point, 2 runs (52 atoms): 12 s (12 k-points) and 36 s (32 k-points) on 16 vCPUs (AMD EPYC).", "Our DFT code, r²SCAN single point with band energies, 4 runs (52 atoms): from 22 s (25 k-points, bands at 4 k-points) to 43 s (24 k-points, bands at 62 k-points) on 16 vCPUs, summing to 2.3 min.", "Our DFT code, HSE06 single point with band energies (52 atoms, 9 k-points, bands at 2 k-points): 10 min on 32 vCPUs (Intel Xeon).", "Our DFT code, r²SCAN DFPT Γ-point phonons, permittivity and Born charges with their ground state (52 atoms, 24 k-points, further k-points of its own for the field's response): 15 min on 16 vCPUs (Intel Xeon).", "pydefect, finite-size charge corrections, 11 runs: 2 to 5 s each on 4 vCPUs (AMD EPYC), summing to 40 s.", "Its runs, timed or not, include those on the perfect crystal, and any on an element, but not those behind its hull of competing phases."]}}